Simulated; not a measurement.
{"material": "Ti on β-Ga₂O₃(100)", "family": "contacts to zinc oxide and gallium oxide", "design": {"semiconductor": "beta-Ga2O3", "face": "(100)", "contact": "Ti"}, "name": "Ti on β-Ga₂O₃(100)", "semiconductor": "beta-Ga2O3", "semiconductor_face": "(100)", "contact": "Ti", "contact_structure": "hcp", "contact_space_group": "P6_3/mmc", "spin": "none, so any magnetic order is left out", "terminating_element": null, "segregated_element": null, "method": "Periodic cells of alternating semiconductor and contact, each with two interfaces and its own orientation of the contact, which takes the strain. The learned potential PET-MAD chose each cell's endings and arrangement. The DFT code then relaxed all but the semiconductor's middle in r²SCAN (PAW, 480 eV). A barrier joins r²SCAN's Fermi level to the bulk's HSE06 band edges through the electrostatic potential in that middle. It and the interface energy are means of the cell's two interfaces. The interface energy is against the bulk semiconductor and the strained contact, whose strain energy is the learned potential's, at the chemical potentials given, which are in the middle of any range that is left free, and against the pure element for any added atoms. That with no reservoir has each cell at the potentials that favour it least, of those that the two crystals allow. A relaxation has settled once its forces are under 0.12 eV/Å and the next step promises under 0.03 eV, or once they are under 0.35 eV/Å and two steps have gained under 0.03 eV.", "check_against_measurements": {"summary": "This method failed its comparison with measurements on such contacts. Against published electron barriers of 28 contacts on ZnO and β-Ga₂O₃, it was 0.57 eV off (root mean square), and 0.28 eV too low on average. The difference between two contacts was 0.75 eV off, which is worse than the 0.25 eV of predicting none, as it makes barriers vary with the metal far more than measured ones do. Compounds and interface energies are unchecked. That comparison came before the search was made to favour stoichiometric faces, and a rerun of most of its cases was still worse than predicting none. The calculated gaps of ZnO and β-Ga₂O₃ are only 2.50 and 4.19 eV, against a measured 3.35 (as quoted in Allen's thesis, University of Canterbury, 2008) and 4.88 (as quoted by Mock et al., Physical Review B 96, 245205, 2017), so hole barriers are probably too low. So these values are this method's, and aren't known to be a real contact's.", "properties": {}}, "notes": ["every interface is clean and at 0 K; the search lets the outer 3 to 4 Å of each crystal mix, which for a reactive metal can take up most or all of the contact, as that may be only 11 Å thick", "the search is short and can miss the lowest arrangement, and the barriers have no image lowering or band bending", "the k-mesh is shifted to leave out the zone's centre, so states at a band's very edge aren't sampled; a negative barrier means that the Fermi level lies in the band, and its size is rough", "in choosing the cells, any more or less O than a stoichiometric face has was priced at whichever end of the semiconductor's range of chemical potentials favours it least"], "caution": "Some of these results are doubtful; see the notes after them.", "electron_barrier_eV": 0.34, "hole_barrier_eV": 3.85, "hse06_band_gap_eV": 4.19, "interface_energy_J_per_m2": -5.03, "interface_energy_with_no_reservoir_J_per_m2": -2.79, "values_are": "means over the cells", "cells_without_a_result": 0, "barrier_standard_error_eV": 0.27, "barrier_standard_error_is": "from the 0.27 eV by which such a contact's cells usually scatter", "chemical_potentials_against_the_elements_eV": {"Ga": -2.61, "O": -1.74, "Ti": 0.0}, "cells": [{"contact_face": "(10-10)", "contact_strains_percent": [-1.1, -1.8], "area_angstrom2": 52.9, "formula": "Ga51O85Ti39", "electron_barrier_eV": 0.34, "hole_barrier_eV": 3.85, "interface_energy_J_per_m2": -5.03, "rough_electron_barriers_at_the_semiconductors_upper_and_lower_faces_from_the_field_in_its_middle_eV": [0.41, 0.27], "k_mesh": [6, 4, 1], "largest_force_eV_per_angstrom": 0.222, "relaxation_settled": true, "thickest_mixed_layer_angstrom": 3.2, "contact_atoms": 39, "contact_atoms_over_3.6_angstrom_from_the_semiconductors": 15, "structure_from_the_learned_potential": {"lattice_angstrom": [[0.0, 5.808, 0.0], [-9.115, 0.0, 0.0], [-2.045, -3.014, 39.546]], "species": ["Ti", "Ti", "Ti", "Ti", "O", "Ga", "Ti", "Ti", "Ti", "Ga", "Ti", "O", "Ti", "O", "Ti", "O", "O", "Ti", "O", "O", "Ga", "O", "O", "O", "Ga", "O", "O", "Ga", "Ga", "Ga", "Ga", "O", "O", "O", "O", "O", "O", "Ga", "Ga", "Ga", "Ga", "Ga", "Ga", "O", "O", "O", "O", "O", "O", "O", "O", "O", "O", "O", "O", "Ga", "Ga", "Ga", "Ga", "Ga", "Ga", "O", "O", "O", "O", "O", "O", "Ga", "Ga", "Ga", "Ga", "Ga", "Ga", "O", "O", "O", "O", "O", "O", "O", "O", "O", "O", "O", "O", "Ga", "Ga", "Ga", "Ga", "Ga", "Ga", "O", "O", "O", "O", "O", "O", "Ga", "Ga", "Ga", "Ga", "Ga", "Ga", "O", "O", "O", "O", "O", "O", "O", "O", "O", "O", "O", "O", "Ga", "Ga", "Ga", "Ga", "Ga", "Ga", "O", "O", "O", "O", "O", "O", "Ga", "Ga", "Ga", "Ga", "O", "Ga", "O", "Ga", "O", "O", "O", "O", "O", "O", "Ti", "O", "O", "O", "O", "Ti", "Ti", "Ti", "O", "Ga", "Ti", "Ti", "Ti", "Ti", "Ti", "Ti", "Ti", "Ti", "Ti", "Ti", "Ti", "Ti", "Ti", "Ti", "Ti", "Ti", "Ti", "Ti", "Ti", "Ti", "Ti", "Ti", "Ti", "Ti"], "cartesian_positions_angstrom": [[-1.93, 4.517, -16.408], [-6.766, 4.494, -16.267], [-6.652, 1.588, -16.383], [-2.048, 1.602, -16.284], [-5.48, 5.906, -15.895], [-4.106, 3.395, -15.371], [-9.04, 0.096, -15.161], [-8.882, 2.972, -14.913], [-4.266, 0.708, -14.511], [-6.289, 2.719, -13.972], [-1.684, 4.365, -13.366], [-5.734, 5.719, -13.152], [-1.665, 1.42, -13.226], [-0.195, -0.009, -13.202], [-7.403, 4.981, -13.033], [-3.076, 0.005, -12.976], [-0.26, 2.956, -13.01], [-4.423, 4.303, -12.882], [-2.974, 2.907, -12.74], [-7.684, 4.369, -11.136], [-6.063, 2.765, -10.967], [-1.478, 1.526, -11.053], [-1.508, 4.206, -11.048], [-7.627, 1.628, -11.041], [0.006, 2.903, -10.907], [-4.534, 1.599, -10.898], [-4.527, 4.23, -10.921], [-3.005, 2.785, -10.755], [-1.502, 5.754, -10.026], [-7.624, 0.08, -9.995], [-4.554, 0.029, -9.951], [-6.099, 2.925, -9.009], [-6.107, 0.03, -9.003], [-0.011, 0.042, -8.986], [-3.004, 0.032, -8.996], [-0.003, 2.916, -8.971], [-3.007, 2.895, -8.887], [-7.591, 2.925, -7.903], [-4.588, 2.916, -7.903], [-1.484, 2.918, -7.835], [-6.085, 5.742, -7.032], [-9.109, 5.742, -7.022], [-3.035, 5.733, -7.034], [-4.566, 4.532, -7.048], [-7.597, 4.523, -7.011], [-1.507, 4.531, -6.987], [-4.568, 1.337, -6.929], [-7.595, 1.346, -6.918], [-1.506, 1.332, -6.89], [-3.048, 0.149, -5.079], [0.009, 0.153, -5.066], [-6.075, 0.15, -5.076], [-3.038, 2.77, -4.931], [0.0, 2.77, -4.931], [-6.076, 2.77, -4.931], [-1.519, 1.561, -4.864], [-7.596, 1.561, -4.864], [-4.557, 1.561, -4.864], [-3.038, 4.38, -4.054], [0.0, 4.38, -4.054], [-6.076, 4.38, -4.054], [-1.519, 4.423, -3.02], [-7.596, 4.423, -3.02], [-4.557, 4.423, -3.02], [-1.519, 1.426, -2.931], [-7.596, 1.426, -2.931], [-4.557, 1.426, -2.931], [0.0, 1.469, -1.897], [-6.076, 1.469, -1.897], [-3.038, 1.469, -1.897], [-1.519, 4.288, -1.087], [-7.596, 4.288, -1.087], [-4.557, 4.288, -1.087], [0.0, 3.079, -1.02], [-6.076, 3.079, -1.02], [-3.038, 3.079, -1.02], [0.0, 5.69, -0.913], [-6.076, 5.69, -0.913], [-3.038, 5.69, -0.913], [-1.519, 4.504, 0.913], [-7.596, 4.504, 0.913], [-4.557, 4.504, 0.913], [-1.519, 1.308, 1.02], [-7.596, 1.308, 1.02], [-4.557, 1.308, 1.02], [0.0, 0.099, 1.087], [-6.076, 0.099, 1.087], [-3.038, 0.099, 1.087], [-1.519, 2.918, 1.897], [-7.596, 2.918, 1.897], [-4.557, 2.918, 1.897], [0.0, 2.961, 2.931], [-6.076, 2.961, 2.931], [-3.038, 2.961, 2.931], [0.0, 5.772, 3.02], [-6.076, 5.772, 3.02], [-3.038, 5.772, 3.02], [-7.596, 0.006, 4.054], [-4.557, 0.006, 4.054], [-1.519, 0.006, 4.054], [0.0, 2.826, 4.864], [-6.076, 2.826, 4.864], [-3.038, 2.826, 4.864], [-7.596, 1.616, 4.931], [-4.557, 1.616, 4.931], [-1.519, 1.616, 4.931], [-7.602, 4.232, 5.064], [-4.548, 4.23, 5.064], [-1.523, 4.236, 5.077], [-6.062, 3.045, 6.883], [0.001, 3.052, 6.899], [-3.055, 3.038, 6.909], [-6.061, 5.636, 6.949], [-3.055, 5.652, 7.01], [-0.003, 5.625, 7.04], [-7.582, 4.44, 7.033], [-1.543, 4.442, 7.052], [-4.553, 4.43, 7.062], [-6.042, 1.438, 7.786], [-0.004, 1.46, 7.822], [-3.069, 1.454, 7.874], [-7.557, 1.478, 8.824], [-1.522, 1.482, 8.874], [-4.598, 1.445, 8.933], [-7.534, 4.359, 9.008], [-1.567, 4.327, 9.023], [-4.569, 4.331, 9.066], [-9.115, 4.449, 9.922], [-6.065, 4.301, 10.104], [-3.049, 4.325, 10.134], [-7.566, 1.372, 10.682], [-9.101, 0.228, 10.882], [-1.599, 1.426, 10.763], [-8.969, 2.771, 10.829], [-4.537, 1.428, 10.869], [-3.082, 2.676, 10.955], [-3.071, 0.143, 11.044], [-6.099, 2.71, 11.136], [-6.12, 0.104, 11.142], [-1.343, 4.236, 12.374], [-1.295, 1.615, 12.84], [0.09, 3.106, 12.756], [-7.652, 1.555, 13.17], [-7.619, 4.327, 13.191], [-4.906, 1.422, 13.248], [-4.934, 4.385, 13.325], [-6.29, 5.8, 13.448], [-1.424, 5.657, 13.457], [-6.146, 2.91, 13.512], [-2.857, 5.782, 14.656], [-1.724, 2.712, 14.57], [-8.34, 1.433, 15.092], [-4.199, 1.428, 15.078], [-8.41, 4.386, 15.159], [-4.174, 4.346, 15.095], [-1.743, 5.853, 16.396], [-6.237, 5.819, 16.488], [-6.267, 2.903, 16.509], [-1.735, 2.943, 16.983], [-4.045, 1.465, 17.84], [-8.539, 1.449, 17.818], [-4.028, 4.399, 17.848], [-8.565, 4.441, 17.846], [-1.738, 1.446, 19.299], [-6.293, 1.431, 19.319], [-1.736, 4.464, 19.324], [-6.283, 4.395, 19.236], [-4.029, 5.841, 20.48], [-8.629, 5.863, 20.54], [-4.061, 2.964, 20.463], [-8.557, 2.96, 20.327], [-1.8, 5.843, 21.952], [-6.3, 5.635, 21.7], [-1.696, 2.962, 21.807], [-6.316, 2.75, 22.11]]}, "structure_relaxed_in_r2scan": {"lattice_angstrom": [[0.0, 5.808, 0.0], [-9.115, 0.0, 0.0], [-2.163, -2.731, 39.48]], "species": ["Ti", "Ti", "Ti", "Ti", "O", "Ga", "Ti", "Ti", "Ti", "Ga", "Ti", "O", "Ti", "O", "Ti", "O", "O", "Ti", "O", "O", "Ga", "O", "O", "O", "Ga", "O", "O", "Ga", "Ga", "Ga", "Ga", "O", "O", "O", "O", "O", "O", "Ga", "Ga", "Ga", "Ga", "Ga", "Ga", "O", "O", "O", "O", "O", "O", "O", "O", "O", "O", "O", "O", "Ga", "Ga", "Ga", "Ga", "Ga", "Ga", "O", "O", "O", "O", "O", "O", "Ga", "Ga", "Ga", "Ga", "Ga", "Ga", "O", "O", "O", "O", "O", "O", "O", "O", "O", "O", "O", "O", "Ga", "Ga", "Ga", "Ga", "Ga", "Ga", "O", "O", "O", "O", "O", "O", "Ga", "Ga", "Ga", "Ga", "Ga", "Ga", "O", "O", "O", "O", "O", "O", "O", "O", "O", "O", "O", "O", "Ga", "Ga", "Ga", "Ga", "Ga", "Ga", "O", "O", "O", "O", "O", "O", "Ga", "Ga", "Ga", "Ga", "O", "Ga", "O", "Ga", "O", "O", "O", "O", "O", "O", "Ti", "O", "O", "O", "O", "Ti", "Ti", "Ti", "O", "Ga", "Ti", "Ti", "Ti", "Ti", "Ti", "Ti", "Ti", "Ti", "Ti", "Ti", "Ti", "Ti", "Ti", "Ti", "Ti", "Ti", "Ti", "Ti", "Ti", "Ti", "Ti", "Ti", "Ti", "Ti"], "cartesian_positions_angstrom": [[-1.921, 4.3, -16.444], [-6.667, 4.201, -16.492], [-6.651, 1.318, -16.532], [-2.021, 1.391, -16.259], [-5.442, 5.65, -16.014], [-4.004, 3.142, -15.248], [-9.038, 0.001, -15.154], [-8.879, 2.93, -14.995], [-4.116, 0.385, -14.691], [-6.279, 2.498, -14.151], [-1.698, 4.381, -13.393], [-5.976, 5.468, -13.09], [-1.724, 1.478, -13.303], [-0.256, -0.0, -13.224], [-7.618, 4.627, -13.027], [-3.112, -0.035, -13.038], [-0.208, 3.016, -13.02], [-4.616, 4.234, -12.856], [-2.948, 2.966, -12.713], [-7.841, 4.364, -11.052], [-6.06, 2.685, -11.058], [-1.494, 1.542, -11.034], [-1.508, 4.218, -10.987], [-7.667, 1.635, -10.957], [-0.03, 2.889, -10.843], [-4.491, 1.605, -10.85], [-4.395, 4.282, -10.872], [-3.001, 2.854, -10.741], [-1.506, 5.781, -10.013], [-7.639, 0.064, -9.98], [-4.529, 0.037, -9.923], [-6.099, 2.93, -9.001], [-6.105, 0.017, -8.985], [-0.024, 0.056, -8.935], [-2.986, 0.053, -8.93], [-0.026, 2.915, -8.897], [-3.0, 2.899, -8.842], [-7.582, 2.926, -7.91], [-4.598, 2.92, -7.918], [-1.499, 2.926, -7.789], [-6.088, 5.736, -7.036], [-9.112, 5.737, -7.012], [-3.039, 5.73, -7.016], [-4.571, 4.527, -7.014], [-7.599, 4.519, -6.982], [-1.513, 4.528, -6.905], [-4.583, 1.341, -6.896], [-7.588, 1.345, -6.887], [-1.513, 1.331, -6.839], [-3.053, 0.161, -5.033], [0.014, 0.164, -5.023], [-6.076, 0.16, -5.04], [-3.038, 2.77, -4.931], [0.0, 2.77, -4.931], [-6.076, 2.77, -4.931], [-1.519, 1.561, -4.864], [-7.596, 1.561, -4.864], [-4.557, 1.561, -4.864], [-3.038, 4.38, -4.054], [0.0, 4.38, -4.054], [-6.076, 4.38, -4.054], [-1.519, 4.423, -3.02], [-7.596, 4.423, -3.02], [-4.557, 4.423, -3.02], [-1.519, 1.426, -2.931], [-7.596, 1.426, -2.931], [-4.557, 1.426, -2.931], [0.0, 1.469, -1.897], [-6.076, 1.469, -1.897], [-3.038, 1.469, -1.897], [-1.519, 4.288, -1.087], [-7.596, 4.288, -1.087], [-4.557, 4.288, -1.087], [0.0, 3.079, -1.02], [-6.076, 3.079, -1.02], [-3.038, 3.079, -1.02], [0.0, 5.69, -0.913], [-6.076, 5.69, -0.913], [-3.038, 5.69, -0.913], [-1.519, 4.504, 0.913], [-7.596, 4.504, 0.913], [-4.557, 4.504, 0.913], [-1.519, 1.308, 1.02], [-7.596, 1.308, 1.02], [-4.557, 1.308, 1.02], [0.0, 0.099, 1.087], [-6.076, 0.099, 1.087], [-3.038, 0.099, 1.087], [-1.519, 2.918, 1.897], [-7.596, 2.918, 1.897], [-4.557, 2.918, 1.897], [0.0, 2.961, 2.931], [-6.076, 2.961, 2.931], [-3.038, 2.961, 2.931], [0.0, 5.772, 3.02], [-6.076, 5.772, 3.02], [-3.038, 5.772, 3.02], [-7.596, 0.006, 4.054], [-4.557, 0.006, 4.054], [-1.519, 0.006, 4.054], [0.0, 2.826, 4.864], [-6.076, 2.826, 4.864], [-3.038, 2.826, 4.864], [-7.596, 1.616, 4.931], [-4.557, 1.616, 4.931], [-1.519, 1.616, 4.931], [-7.605, 4.224, 5.036], [-4.548, 4.218, 5.025], [-1.524, 4.226, 5.04], [-6.058, 3.051, 6.859], [-0.002, 3.055, 6.869], [-3.058, 3.044, 6.879], [-6.059, 5.639, 6.918], [-3.057, 5.666, 6.957], [-0.005, 5.642, 6.978], [-7.585, 4.449, 7.031], [-1.545, 4.454, 7.044], [-4.548, 4.439, 7.064], [-6.038, 1.438, 7.786], [-0.004, 1.46, 7.82], [-3.081, 1.454, 7.869], [-7.556, 1.477, 8.789], [-1.53, 1.487, 8.842], [-4.595, 1.438, 8.916], [-7.543, 4.36, 8.965], [-1.574, 4.339, 8.981], [-4.543, 4.334, 9.033], [-9.127, 4.447, 9.909], [-6.059, 4.306, 10.054], [-3.026, 4.318, 10.149], [-7.56, 1.391, 10.678], [-9.094, 0.256, 10.779], [-1.594, 1.434, 10.747], [-8.964, 2.764, 10.742], [-4.557, 1.419, 10.921], [-3.098, 2.651, 10.902], [-3.076, 0.142, 11.036], [-6.099, 2.722, 11.057], [-6.127, 0.098, 11.063], [-1.355, 4.252, 12.09], [-1.282, 1.58, 12.798], [0.03, 3.128, 12.675], [-7.648, 1.548, 13.007], [-7.632, 4.312, 13.07], [-4.933, 1.427, 13.118], [-4.99, 4.388, 13.259], [-6.316, 5.806, 13.385], [-1.575, 5.582, 13.309], [-6.175, 2.91, 13.446], [-2.956, 5.772, 14.582], [-1.676, 2.765, 14.588], [-8.373, 1.429, 14.933], [-4.284, 1.438, 15.021], [-8.473, 4.398, 14.979], [-4.292, 4.348, 15.063], [-1.924, 5.845, 16.342], [-6.404, 5.821, 16.353], [-6.393, 2.893, 16.415], [-2.024, 2.927, 16.966], [-4.204, 1.434, 17.77], [-8.72, 1.45, 17.682], [-4.193, 4.421, 17.796], [-8.732, 4.409, 17.72], [-1.884, 1.419, 19.268], [-6.442, 1.438, 19.251], [-1.884, 4.466, 19.28], [-6.45, 4.377, 19.226], [-4.195, 5.841, 20.318], [-8.71, 5.846, 20.302], [-4.204, 2.954, 20.277], [-8.748, 2.938, 20.165], [-1.884, 5.838, 21.811], [-6.394, 5.7, 21.68], [-1.801, 2.947, 21.736], [-6.39, 2.811, 21.908]]}}], "notes_on_the_results": {"notes": ["in cell 1 one or more of the contact's atoms have at least four O neighbours, as in their oxide, which the mixed layer's thickness can miss; the barrier is that of this reacted interface", "in cell 1 the two interfaces together hold much more O than the semiconductor's formula gives, as the search could add and remove atoms; a real contact with less O to draw on could have another barrier", "at electron barriers under 0.31 eV the Fermi level is inside r²SCAN's own conduction band, whose electrons may hold the barrier up", "in its cell the two crystals have mixed, so the interface isn't abrupt: the barrier there is that of the mixed layer found, and not of the contact's own crystal and face, and the interface energy includes the heat of that reaction, as far as this thin cell and short search let it go", "the search could add or remove atoms at the chemical potentials given, as if from a reservoir, and the interface energy includes what that gained; had the two crystals been their only source, with pure elements left over, the same cells would give −2.79 J/m², or less if those elements reacted in turn", "the valence edge is the highest level on the k-mesh, without spin–orbit coupling, so the gap and the hole barrier may be a little over this method's converged values"]}, "run_times": ["structure search with the learned potential PET-MAD (175 atoms): 526 s on 16 vCPUs (Intel Xeon).", "r²SCAN relaxation (175 atoms): 413 s on 16 vCPUs (AMD EPYC).", "r²SCAN single point (175 atoms): 1,343 s on 16 vCPUs (AMD EPYC)."]}